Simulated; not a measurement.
{"step": "cyclo[C(CH2CH3)(O)CCCHCH]* → cyclo[C(CH2CH3)(O)CCCCH]* + H*", "face": "Ru(10-15)", "about": "Part of a network of reactions for the thermal atomic layer deposition of Ru on itself. The slab was cut from the crystal at rev-vdW-DF2's lattice (a = 2.711, c = 4.276 Å), and is 7.2 Å thick, with its lowest 50% of atoms held. It has narrow (0001) terraces, between steps of both close-packed sorts. In rev-vdW-DF2's tests of this slab with Cl, CO and an adatom, a finer k-mesh than the energies' moved an energy of adsorption by up to 0.01 eV (0.6%), a wider cell (where the site was the same) by 0.01 eV (0.6%), and more held layers by 0.13 eV (7.0%), where the percentages are of those energies' mean size.", "method": "Plane-wave PAW DFT in our DFT code. rev-vdW-DF2 made the structures and vibrations, from starts that learned potentials proposed, and r²SCAN+rVV10, optB88-vdW and RPBE are single points on those structures. optB88-vdW is close kin to rev-vdW-DF2, so their agreement shows little, and RPBE has no dispersion, so it binds large fragments too weakly. A star marks what is adsorbed. Each fragment is alone in its cell on a clean face, where a film that grows is crowded and rough. Energies are electronic, with no zero-point energy unless they say so. The slab is Ru80, with its lowest 40 atoms held, in a cell of 1.35 nm² by 25 Å, with a dipole correction. Its k-mesh is 2×2 shifted for structures and 3×3 for energies, which are extrapolated from a Gaussian smearing of 0.2 eV. Each energy had a search for lower electronic states. rev-vdW-DF2's also tested for a magnet, and the other methods have spin only where it found one. Wavenumbers are with the slab held still, so by the reduced mass the stretch of a bond to one of its atoms is too low, by up to about half where that atom is much the lighter. Reactants and products are each at their lowest found, and apart, from runs that aren't among those timed here. Atoms count as bonded within 1.22 times the sum of their covalent radii plus 0.1 Å, and hollows of different stacking aren't told apart.", "search": "The learned potential PET-MAD began 18 scans and 40 guesses with the bonds half made, and refined the lowest, which it also tried at 24 other places. Another learned potential climbed from 32 copies of the lowest tops. DFT tried 3 of the lowest paths, and a lower one may exist. Moves between sites and conformers are taken to be faster than the step. One calculator jumped between all these structures, which is the likely cause of any warning on its trajectory's energy.", "known_errors": ["Against 15 barriers of small molecules on Ru, Rh, Ir and NiAl, derived from measurements (three are those of functionals that match molecular beams, one of them RPBE), the mean absolute error was 0.41 eV (46% of the mean size) in rev-vdW-DF2, 0.50 (55%) in r²SCAN+rVV10, 0.35 (39%) in optB88-vdW and 0.16 (18%) in RPBE. On average rev-vdW-DF2 put the 7 from the gas 0.56 eV (77%) too low, the 5 splittings on the surface 0.29 eV (31%) too low and the 3 recombinations 0.28 eV (22%) too high. In rev-vdW-DF2, 29 differences between them of over 0.2 eV (0.87 on average) were 58% off, and 86% had the right sign. So rev-vdW-DF2 missed our pass mark (0.2 eV and 25%, with differences under 50% off and 85% right in sign). RPBE met it. Trends between faces are barely tested. No measured case had a halogen, a precursor or a large ligand, or was on Mo or a silicide.", "A random 162 steps were searched again on PET-MAD alone, about three times as hard and from another seed. In rev-vdW-DF2 its top was over 0.1 eV lower (about 14% of a typical barrier) in 24, and that much higher in 11. Only 10 of the lower ones were converged saddles that lead to the products, and those were at most 0.5 eV lower.", "As a test of the program alone, VASP made r²SCAN+rVV10 single points on the same structures for 1099 steps of smaller fragments without spin. Its barriers differed from our DFT code's by a mean 0.004 eV (0.6% of their mean size), and by at most 0.03."], "outcome": "The top is a saddle that was converged on DFT's forces, with a negative curvature along its mode. DFT relaxations from its two sides gave the structures before and after it. Those could stop at 0.05 eV/Å, so either may be a shelf and no true minimum.", "top_above_the_reactants_eV": {"rev-vdW-DF2": 0.75, "r²SCAN+rVV10": 0.77, "optB88-vdW": 0.85, "RPBE": 0.82, "range": "0.10 eV, 13% of their mean size (0.10 eV without RPBE)"}, "reaction_energy_eV": {"rev-vdW-DF2": 0.04, "r²SCAN+rVV10": -0.01, "optB88-vdW": 0.12, "RPBE": 0.09, "range": "0.13 eV, of values near zero (0.13 eV without RPBE)", "signs": "too near zero to tell"}, "rates": {"about": "By transition-state theory, at kT/h over the highest in free energy of the top and the two sides, with no tunnelling, diffusion or count of equivalent paths. Where two fragments meet, a constant is per site, and is to be multiplied by both coverages. The adsorbate's atoms vibrate harmonically on a rigid slab, with imaginary modes and those under 50 cm⁻¹ raised to that, which understates the entropy of what is loosely bound.", "°C": [200, 300, 400], "forward": {"rev-vdW-DF2_zero_point_change_to_the_top_eV": -0.18, "rev-vdW-DF2_prefactor_over_the_top_at_300_°C_per_s": "8.9e+12", "log10_rate_constant_per_s": {"rev-vdW-DF2": [6.8, 7.9, 8.8], "r²SCAN+rVV10": [6.6, 7.8, 8.6], "optB88-vdW": [5.7, 7.1, 8.0], "RPBE": [6.1, 7.3, 8.2], "range": [1.1, 0.8, 0.8], "range_without_RPBE": [1.1, 0.8, 0.8]}}, "backward": {"rev-vdW-DF2_zero_point_change_to_the_top_eV": -0.02, "rev-vdW-DF2_prefactor_over_the_top_at_300_°C_per_s": "8.7e+12", "log10_rate_constant_per_s": {"rev-vdW-DF2": [5.6, 6.9, 7.8], "r²SCAN+rVV10": [4.8, 6.3, 7.3], "optB88-vdW": [5.4, 6.8, 7.7], "RPBE": [5.4, 6.7, 7.7], "range": [0.8, 0.6, 0.5], "range_without_RPBE": [0.8, 0.6, 0.5]}}}, "in_rev-vdW-DF2": {"apart": {"cyclo[C(CH2CH3)(O)CCCHCH]*": "O to 2 Ru; C to 2 Ru (×2); C to 1 Ru (×2)", "cyclo[C(CH2CH3)(O)CCCCH]*": "O to 2 Ru; C to 3 Ru (×2); C to 2 Ru; C to 1 Ru", "H*": "H to 2 Ru"}, "along_the_path": {"before": {"eV_against_the_top_on_the_structures_mesh": -0.72, "parting_C12–H13_Å": 1.11, "bonded": "O to 2 Ru; C to 3 Ru (×2); C to 2 Ru; C to 1 Ru"}, "top": {"eV_against_the_top_on_the_structures_mesh": 0.0, "parting_C12–H13_Å": 1.69, "bonded": "O to 2 Ru; C to 3 Ru (×2); C to 2 Ru; H to 1 Ru; C to 1 Ru"}, "after": {"eV_against_the_top_on_the_structures_mesh": -0.69, "parting_C12–H13_Å": 2.94, "bonded": "O to 2 Ru; C to 3 Ru (×2); C to 2 Ru; H to 2 Ru; C to 1 Ru"}}, "at_the_top": {"bonds_to_the_slab_Å": {"O9–Ru(s)": [2.05, 2.26], "C10–Ru(s)": [2.08, 2.14, 2.38], "C11–Ru(s)": [2.1, 2.14, 2.27], "C12–Ru(s)": [2.11, 2.18], "H13–Ru(s)": [1.68], "C14–Ru(s)": [2.12]}, "own_bonds_Å": {"C1–C5": 1.53, "C5–C8": 1.53, "C8–O9": 1.48, "C8–C10": 1.54, "C10–C11": 1.48, "C11–C12": 1.48, "C8–C14": 1.54, "C12–C14": 1.45}, "bader_charge_e": -1.55, "bader_charges_e": {"C1": 0.02, "C5": 0.06, "C8": 0.43, "O9": -0.93, "C10": -0.35, "C11": -0.4, "C12": -0.22, "C14": -0.14}, "work_function_eV": {"clean": 4.87, "with_it": 4.6}, "d_band_centre_of_the_bonded_atoms_when_clean_eV": -1.45, "largest_move_of_a_slab_atom_Å": 0.14, "wavenumbers_cm-1": "886i 80 99 149 190 202 238 276 289 376 418 432 441 481 495 581 595 617 705 760 780 800 838 896 934 950 988 1043 1104 1115 1131 1224 1254 1294 1361 1421 1444 1451 1710 2926 2942 2965 3001 3017 3049", "structure_Å": "C1 0.00 0.00 3.42; H2 -0.71 -0.56 2.78; H3 0.83 -0.68 3.67; H4 -0.52 0.27 4.35; C5 0.50 1.26 2.70; H6 1.17 1.84 3.35; H7 -0.35 1.91 2.44; C8 1.25 0.96 1.41; O9 1.55 2.27 0.79; C10 0.44 0.14 0.38; C11 1.11 -1.16 0.13; C12 2.41 -1.15 0.85; H13 2.89 -2.68 1.36; C14 2.51 0.09 1.60; H15 3.11 0.20 2.51; Ru(s) 0.98 2.72 -1.35; Ru(s) 3.27 2.90 -0.12; Ru(s) 1.34 0.08 -1.55; Ru(s) -0.83 -1.59 -0.64; Ru(s) -1.07 1.07 -0.69; Ru(s) 1.59 -2.68 -1.47; Ru(s) 3.82 -2.45 -0.02; Ru(s) 3.71 0.29 -0.14"}}, "run_times": ["a search for a fragment's poses with the learned potential PET-MAD (95 atoms): 651 s on 16 vCPUs (AMD EPYC).", "a search for a step's saddles with the learned potential PET-MAD (95 atoms): 505 s on 16 vCPUs (AMD EPYC).", "rev-vdW-DF2 search for a saddle and its ends in our DFT code, with the learned potential PET-MAD choosing the steps (95 atoms): 2,756 s on 16 vCPUs (Intel Xeon).", "rev-vdW-DF2 relaxation of a slab in our DFT code (80 atoms): 45 s on 16 vCPUs (AMD EPYC).", "rev-vdW-DF2 single point on a slab in our DFT code, with a search for lower electronic states, 3 runs (80 to 95 atoms): 31 to 633 s each on 16 vCPUs (AMD EPYC).", "r²SCAN+rVV10 single point on a slab in our DFT code, with a search for lower electronic states, 2 runs (80 to 95 atoms): 170 to 261 s each on 16 vCPUs (AMD EPYC).", "optB88-vdW single point on a slab in our DFT code, with a search for lower electronic states, 2 runs (80 to 95 atoms): 45 to 67 s each on 16 vCPUs (AMD EPYC).", "RPBE single point on a slab in our DFT code, with a search for lower electronic states, 2 runs (80 to 95 atoms): 39 to 104 s each on 16 vCPUs (AMD EPYC, Intel Xeon).", "searches for saddles and their ends with a learned potential, and not DFT (95 atoms): 19 s on one shared H100.", "rev-vdW-DF2 force constants of an adsorbate by finite differences in our DFT code, 3 runs (95 atoms): 661 to 2,305 s each on 16 vCPUs (AMD EPYC, Intel Xeon)."]}